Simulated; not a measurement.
{"formula": "BaGe4O9", "space_group": "P321", "property": "point defect", "of": {"defect": "Fe on Ge's site", "site": ["Ge", "1a", 0, 0, 0]}, "method": {"name": "r²SCAN supercell at one k-point, searched from several starting structures in PBEsol, relaxed in VASP, given its energies by single points in our DFT code, corrected for its size, and set against HSE06's band edges", "program": "VASP 6.6.1 for the supercells' structures, with our DFT code for their energies, our DFT code for the band edges and the permittivity, and pydefect 0.10.1 for the correction", "known_error": "Twenty-nine levels of Ti to Cu, nearly all in tetrahedral semiconductors, were 0.2 eV from measured ones on average, but both in gaps of over 3.5 eV were 0.8 too high; formation energies were 0.5 eV off for Schottky and Frenkel pairs, nearly all in halides, and a like calculation of neutral oxygen vacancies was 0.8 eV off. All those tests but the oxygen vacancies' had VASP's energies for the supercells, and not our DFT code's. The cells weren't relaxed again in our DFT code, which would usually change the energies only slightly. A capture's relaxation and emission peak are more sensitive to that."}, "notes": ["The remaining notes are on the crystal's structure and ground state.", "The gap in r²SCAN is typically 20 to 30% too narrow, by our tests."], "caution": "Some of these results are doubtful; see the notes after them.", "structure": {"cell": {"a": 11.649, "c": 4.755}, "sites": [["Ba", "3e", 0.332, 0, 0], ["Ge", "1a", 0, 0, 0], ["Ge", "2d", "1/3", "2/3", 0.1011], ["Ge", "3f", 0.821, 0, 0.5], ["Ge", "6g", 0.1498, 0.6625, 0.5916], ["O", "3f", 0.5179, 0, 0.5], ["O", "6g", 0.0636, 0.1519, 0.2352], ["O", "6g", 0.1115, 0.7868, 0.6916], ["O", "6g", 0.182, 0.5885, 0.8753], ["O", "6g", 0.2501, 0.5137, 0.3256]], "relaxed_in": "r²SCAN", "starting_structure": "a calculated one from the Materials Project"}, "values": {"host_band_gap_eV": 5.2, "stable_charges": [1, 0, -1], "further_charges_may_be_stable": true, "transition_levels": [{"charges": "+1/0", "above_valence_band_eV": 1.96, "below_conduction_band_eV": 3.24}, {"charges": "0/-1", "above_valence_band_eV": 2.47, "below_conduction_band_eV": 2.73}], "formation_energy_with_fermi_level_at_valence_band_top_eV": {"+1": -0.98, "0": 0.98, "-1": 3.45, "-2": 8.71}, "formation_energy_with_fermi_level_in_mid_gap_eV": 0.85, "growth_for_these_energies": {"favours_the_defect": "most", "chemical_potentials_from_elements_at_0_K_eV": {"Fe": -2.57, "Ge": -3.42}, "in_equilibrium_with": ["O₂ gas at 1000 K and 1 bar", "solid BaGeO₃ from OQMD", "solid Fe₂O₃ from the Materials Project"]}, "unpaired_electrons": {"+1": 3, "0": null, "-1": 5}, "capture_of_a_carrier": {"charge_before": 1, "captures": "electron", "zero_phonon_line_eV": 3.24, "relaxation_energy_eV": 0.71, "mean_phonon_energy_meV": 80, "huang_rhys_factor": null, "classical_barrier_to_nonradiative_capture_eV": null, "emission_peak_if_radiative_eV": 2.52, "emission_width_at_300_K_eV": 0.59}}, "ground_state": {"method": "r²SCAN", "program": "our DFT code", "energy_above_hull_meV_per_atom": 0, "magnetic_order": "none"}, "notes_on_the_results": {"notes": ["Charges from +2 to −4 were calculated, in a supercell of 84 atoms whose images lie 9.5 Å apart. There, at one mean-value k-point, away from Γ, VASP relaxed 36 defect structures with PBEsol, and then, with r²SCAN, the best at each charge that the defect held. A relaxation stops, often at its first step in the second functional, once it is predicted to gain under 4 meV more in the first or 8 meV in the second, and that gain is counted. One that runs out of steps may have up to 50 meV left. The size correction (after Kumagai and Oba) uses a static permittivity of 9.8 to 12.0 by axis. Of three sites it is on the one that is lowest at a charge of −2, by 0.14 and 0.92 eV in PBEsol. Its other charges were started only there, and on another site its levels may differ. Of the six sites that Ge has, only three were calculated.", "Aligned by the mean electrostatic potential, HSE06's valence-band top lies 0.82 eV below r²SCAN's, and its conduction-band bottom 0.34 eV above r²SCAN's, whose gap is 4.04 eV with the supercell's settings. Unless it is said below, a deep level stays put while those edges move, so its depth changes by that edge's shift.", "The formation energies and levels are from single points in our DFT code with r²SCAN, at the same k-point, on the structures that VASP relaxed: the perfect cell's and the defect's at charges of +2, +1, 0, −1 and −2. The elements' energies are our DFT code's too, as the chemical potentials are. The structures, the spins, the orbitals that decide which states count and the relaxation that follows a capture are VASP's. So are r²SCAN's own gap and band edges above. Any other structure's energy is VASP's, plus the two codes' difference at the nearest of those charges.", "At a charge of −1, with five unpaired electrons and 86% of the atoms' spin on one Fe, it has 6 O at 2.01 Å, where Ge had 6 O at 1.90 Å. At a charge of 0, with two unpaired electrons and 91% of the atoms' spin on one Fe, it has 6 O at 1.86 to 1.92 Å, where Ge had 6 O at 1.90 Å. At a charge of +1, with three unpaired electrons and 85% of the atoms' spin on one Fe, it has 6 O at 1.86 Å, where Ge had 6 O at 1.90 Å.", "At a charge of +1 the defect can capture an electron from the conduction-band bottom, which frees 3.24 eV. The atoms then move, by 1.8 amu^½ Å in mass-weighted distance, and give 0.71 eV to phonons, so the emission peaks at 2.52 eV. Of that relaxation, 0.40 eV is the correction for the cell's size, mostly for the ions' polarisation beyond it. The motion and its forces are only those within the cell. By the forces that set off that motion, the phonons' mean energy is 80 meV. That makes the band 0.56 eV wide at half its height in the cold, and 0.59 eV at 300 K. The classical barrier to capture and the Huang–Rhys factor are too sensitive to the small forces that were left on the initial structure to be given. Any error in HSE06's gap passes into these energies. Stiff modes rule the phonons' mean energy, so a Huang–Rhys factor made from it would be a lower bound. This isn't the light of a transition within Fe's own d or f shells, which wasn't calculated. In our tests in GaN, this method's emission peaks were 0.15 to 0.9 eV too low.", "Where Fe has a partly filled d or f shell, its levels are less sure, since r²SCAN misplaces such a shell. The spin isn't settled, since with four unpaired electrons the charge of 0 lies only about 0.07 eV higher than with two. At a charge of +2 a state with two unpaired electrons lay lowest in PBEsol, but had some of its charge in a band. So the one that was kept, with no unpaired electrons, may be an excited state, and that charge more stable than it seems.", "With the Fermi level at the valence-band top, the formation energy is 0.46 eV at a charge of +2. By these runs that charge is never stable, and in a larger cell the defect may not keep it.", "O₂ is taken as no richer than at 1000 K and 1 bar, and all else is at 0 K. With the Fermi level less than 0.98 eV above the valence-band top, or less than 1.75 eV below the conduction-band bottom, its energy is below zero, so it would form until it had pushed the Fermi level back.", "Only the nearest neighbours are listed, so longer bonds may be left out. HSE06 often makes so wide a gap too narrow, by a few tenths of an eV or, in the widest, by over 2 eV, so levels may lie further from one edge or both than is given, and one just inside the true gap may be missed. The edges' error also passes into the formation energies of charged states, and of those with a shallow or localised carrier.", "The remaining notes are on the crystal's structure and ground state.", "The crystal's relaxation began in space group P3 with 42 atoms in the primitive cell, and ended within 0.03 Å of the higher symmetry of space group P321."]}, "run_times": {"this_property": ["Our DFT code, r²SCAN single point, 7 runs: from 20 s (84 atoms, 1 k-point) to 1.7 min (84 atoms, 1 k-point, spin-polarised, charged cell) on 4 vCPUs, summing to 6.5 min.", "Our DFT code, r²SCAN single point (42 atoms, 81 k-points): 27 s on 16 vCPUs (AMD EPYC).", "Our DFT code, HSE06 single point with band energies (42 atoms, 16 k-points, bands at 2 k-points): 5.9 min on 16 vCPUs (AMD EPYC).", "Our DFT code, r²SCAN single point with band energies (42 atoms, 45 k-points, bands at 4 k-points): 21 s on 16 vCPUs (AMD EPYC).", "Our DFT code, r²SCAN DFPT Γ-point phonons, permittivity and Born charges with their ground state (42 atoms, 20 k-points, further k-points of its own for the field's response): 5.1 min on 16 vCPUs (AMD EPYC).", "pydefect, finite-size charge corrections, 39 runs: 2 to 3 s each on 4 vCPUs (AMD EPYC), summing to 86 s.", "Its runs, timed or not, include those on the perfect crystal, and any on an element, but not those behind its hull of competing phases."]}}